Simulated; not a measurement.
{"formula": "PbSn3Po4", "space_group": "Cmmm", "property": "relaxed structure and formation energy", "method": {"name": "r²SCAN+rVV10", "program": "dft", "known_error": "On compounds with a large volume per atom in our tests, it missed measured formation enthalpies by 0.06 eV per atom and volumes by 1.7% on average."}, "notes": ["A learned potential took the relaxation's first steps, and DFT finished it. No distortion of lower symmetry was looked for, except any that an order of spins or orbitals brings, so the crystal may be unstable against one.", "The hull is built from a list of measured and predicted phases of these elements, in the same method. Most of those were relaxed by a learned potential and then loosely by DFT, which in a few left the potential's cell as it was.", "Without spin–orbit coupling, which lowers free atoms of Tl, Pb, Bi and Po, the cohesive energy is too high.", "The density takes Po's mass number as 209.", "A label such as Sn1 counts that element's sites, in the structure's order.", "Our list of phases has no other structure of this formula, so none was compared.", "Nearly all the compounds of Po from which the hull is built are copies of like elements' compounds, so a missing competing phase is likelier than usual.", "Polonium has no stable isotope, so this crystal is radioactive."], "caution": "Some of these results are doubtful; see the notes after them.", "values": {"formation_energy_eV_per_atom": -0.186, "energy_above_hull_meV_per_atom": 8, "cohesive_energy_eV_per_atom": 3.1, "band_gap_eV": 0.0, "states_at_fermi_level_per_eV_per_atom": 0.007, "unenhanced_sommerfeld_coefficient_mJ_per_K2_per_mol_of_atoms": 0.016, "density_g_per_cm3": 8.43, "volume_Å3_per_atom": 34.47, "magnetic_order": "none", "formation_energy_with_spin_orbit_eV_per_atom": -0.102, "band_gap_with_spin_orbit_eV": 0.0, "states_at_fermi_level_with_spin_orbit_per_eV_per_atom": 0.011, "dimensions_of_bonding": 3, "is_polar": false, "nearest_neighbours_Å": {"Sn–Po": 3.22, "Pb–Po": 3.28}, "neighbours": {"Pb": "6 Po (2 at 3.28 and 4 at 3.29 Å) [octahedron]", "Sn1": "6 Po at 3.22 Å [octahedron]", "Sn2": "6 Po at 3.25 Å [octahedron]", "Po1": "4 Sn (2 at 3.22 and 2 at 3.25 Å) and 2 Pb at 3.29 Å", "Po2": "5 Sn (1 at 3.22 and 4 at 3.25 Å) and 1 Pb at 3.28 Å"}, "lowest_mixture_of_other_formulas": [{"formula": "SnPo", "space_group": "R3m", "share_of_atoms": 0.75, "formation_energy_eV_per_atom": -0.147, "structure_is_by_analogy": true}, {"formula": "PbPo", "space_group": "Fm-3m", "share_of_atoms": 0.25, "formation_energy_eV_per_atom": -0.334}], "energy_above_that_mixture_meV_per_atom": 8}, "structure": {"cell": {"a": 9.208, "b": 13.017, "c": 4.601}, "sites": [["Pb", "2a", 0, 0, 0], ["Sn", "2b", 0.5, 0, 0], ["Sn", "4f", 0.25, 0.25, 0.5], ["Po", "4h", 0.2548, 0, 0.5], ["Po", "4i", 0, 0.2524, 0]], "relaxed_in": "r²SCAN+rVV10", "before_relaxation": {"source": "a guess, made by putting other elements into another crystal's structure, with its cell estimated from like compounds, by learned potentials and a fit to DFT's volumes", "space_group": "Cmmm", "cell": {"a": 9.294, "b": 13.135, "c": 4.64}, "sites": [["Pb", "2a", 0, 0, 0], ["Sn", "2b", 0.5, 0, 0], ["Sn", "4f", 0.25, 0.25, 0.5], ["Po", "4h", 0.2546, 0, 0.5], ["Po", "4i", 0, 0.252, 0]]}}, "notes_on_the_results": {"notes": ["The values with spin–orbit coupling rest on a further run, with no atom moved. All the others leave it out. In our tests on four compounds of Pb, formation energies lay 0.12 eV per atom below measured enthalpies on average without the coupling, and 0.03 below with it. The coupling's change in the states at the Fermi level is only rough, above all near a band's edge, since its tetrahedra aren't corrected for the bands' curvature. The states vary steeply with energy near the Fermi level, so their average can be far from the density at that level itself.", "The states at the Fermi level are averaged over about 0.1 eV. The mesh of k-points doesn't resolve so few, so they and the Sommerfeld coefficient are only rough.", "The formation energy is relative to fcc Pb, grey Sn and simple cubic Po.", "The relaxed crystal is itself among the listed phases, one built by analogy with a form of PbSn₃Te₄.", "No moments survive from a start with parallel spins.", "Any gap is under 0.05 eV, as the valence and conduction bands touch or nearly do.", "With spin–orbit coupling any gap is at most 0.04 eV.", "Its bands, in r²SCAN+rVV10, touch or overlap only slightly, and that functional can close a real gap."]}, "run_times": {"relaxation_and_ground_state": ["The learned potential PET-MAD, first guess at the structure, which DFT may not use (8 atoms): 24 s on 4 vCPUs (AMD EPYC).", "r²SCAN+rVV10 single point, 3 runs (8 atoms): from 20 s (120 k-points, light settings) to 62 s (120 k-points, spin-polarised, light settings) on 4 vCPUs (Intel Xeon), summing to 2.2 min.", "r²SCAN+rVV10 relaxation, 2 runs (8 atoms): 35 s (336 k-points, 6 steps) and 2.0 min (128 k-points, 10 steps) on 16 vCPUs.", "r²SCAN+rVV10 single point with band energies, 2 runs (8 atoms, 180 k-points): 36 s (bands at 150 k-points) and 63 s (bands at 454 k-points) on 16 vCPUs (Intel Xeon).", "r²SCAN+rVV10 single point with band energies, 2 runs (8 atoms, 180 k-points): 42 s (bands at 14 k-points) and 70 s (bands at 15 k-points) on 4 vCPUs (Intel Xeon).", "r²SCAN+rVV10 single point with density of states (8 atoms, 105 k-points, 840-point k-mesh for the density of states): 25 s on 16 vCPUs (Intel Xeon).", "r²SCAN+rVV10+SOC single point with density of states (8 atoms, 105 k-points, 840-point k-mesh for the density of states): 3.5 min on 16 vCPUs (Intel Xeon).", "r²SCAN+rVV10+SOC single point with band energies (8 atoms, 105 k-points, bands at 12 k-points): 81 s on 16 vCPUs (Intel Xeon).", "Together these used 2.8 vCPU-hours."]}}